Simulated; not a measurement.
{"formula": "C5H9Al3FN2O12P3", "space_group": "P-1", "property": "band gap", "method": {"name": "HSE06, without phonons or spin–orbit coupling, but for the values that name the coupling", "program": "dft", "known_error": "In our tests on crystals other than halides to which it gave 4 to 6 eV, HSE06 missed 14 measured band gaps by 0.4 eV on average, nearly always too narrow, and 28 edges of absorption by as much, either way."}, "notes": ["Coordinates of k are in the reciprocal axes of the conventional cell."], "structure": {"cell": {"a": 9.012, "b": 9.198, "c": 9.282, "alpha": 75.03, "beta": 87.31, "gamma": 90.09}, "sites": [["N", "2i", 0.1117, 0.0548, 0.2994], ["N", "2i", 0.1201, 0.2034, 0.4454], ["H", "2i", 0.0383, 0.6755, 0.4645], ["H", "2i", 0.0659, 0.7919, 0.6943], ["H", "2i", 0.0619, 0.0185, 0.8071], ["H", "2i", 0.0973, 0.8637, 0.2213], ["H", "2i", 0.1059, 0.0361, 0.0804], ["H", "2i", 0.123, 0.4298, 0.4481], ["H", "2i", 0.134, 0.2982, 0.6247], ["H", "2i", 0.3204, 0.9459, 0.3498], ["H", "2i", 0.3278, 0.1321, 0.543], ["Al", "2i", 0.1613, 0.6202, 0.0742], ["Al", "2i", 0.3886, 0.6146, 0.6562], ["Al", "2i", 0.4318, 0.1327, 0.913], ["C", "2i", 0.0392, 0.1623, 0.3452], ["C", "2i", 0.059, 0.979, 0.1908], ["C", "2i", 0.0819, 0.3219, 0.5179], ["C", "2i", 0.2429, 0.0275, 0.3712], ["C", "2i", 0.2481, 0.1207, 0.4634], ["P", "2i", 0.1899, 0.3799, 0.9092], ["P", "2i", 0.3572, 0.8326, 0.8505], ["P", "2i", 0.3802, 0.6248, 0.3273], ["O", "2i", 0.0255, 0.3696, 0.8765], ["O", "2i", 0.2014, 0.4428, 0.047], ["O", "2i", 0.2011, 0.7633, 0.9124], ["O", "2i", 0.2455, 0.6445, 0.2304], ["O", "2i", 0.2632, 0.4916, 0.7729], ["O", "2i", 0.2557, 0.2256, 0.9342], ["O", "2i", 0.32, 0.6475, 0.4778], ["O", "2i", 0.3478, 0.0032, 0.8105], ["O", "2i", 0.3913, 0.7845, 0.7044], ["O", "2i", 0.4347, 0.4619, 0.3505], ["O", "2i", 0.4699, 0.7659, 0.966], ["O", "2i", 0.5044, 0.7364, 0.2642], ["F", "2i", 0.3927, 0.9795, 0.0858]], "relaxed_in": "r²SCAN+rVV10", "starting_structure": "a measured one from the Crystallography Open Database"}, "values": {"band_gap_eV": 5.85, "gap_type": "indirect, but nearly direct", "valence_top_at": "zone-boundary point k = (0.5, 0, 0)", "conduction_bottom_at": "zone-boundary point k = (0.5, 0.5, 0.5)", "least_direct_gap_eV": 5.86, "least_direct_gap_at": "zone-boundary point k = (0.5, 0.5, 0.5)", "band_gap_with_spin_orbit_eV": 5.85}, "ground_state": {"method": "r²SCAN+rVV10", "program": "dft", "energy_above_hull_meV_per_atom": 91, "band_gap_eV": 4.9, "magnetic_order": "none"}, "notes_on_the_results": {"notes": ["Spin–orbit coupling doesn't change the gap in r²SCAN on this structure, and so is taken not to change HSE06's."]}, "run_times": {"this_property": ["HSE06 single point with band energies (70 atoms, 8 k-points, bands at 5 k-points): 38 s on 32 vCPUs (AMD EPYC).", "r²SCAN single point, 2 runs (70 atoms): 14 s (18 k-points) and 31 s (60 k-points) on 16 vCPUs (AMD EPYC).", "r²SCAN single point with band energies, 3 runs (70 atoms, 18 k-points): from 19 s (bands at 15 k-points) to 41 s (bands at 68 k-points) on 16 vCPUs (AMD EPYC), summing to 98 s.", "r²SCAN+SOC single point with band energies (70 atoms, 18 k-points, with a search for the band edges over many further k-points): 49 s on 16 vCPUs (AMD EPYC).", "Together these used 71 vCPU-minutes.", "Of these, the runs added for a study of the band edges with spin–orbit coupling (methods run: r²SCAN, r²SCAN+SOC) used 51 vCPU-minutes.", "A calculation may also rest on runs that weren't added for it."]}}